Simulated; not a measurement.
{"film": "Mo", "face": "Mo(110)", "precursor": "Mo(CH2CHCHCH2)3", "co_reactants": ["O2", "NH3"], "about": "A calculated cycle of thermal atomic layer deposition (ALD), in growth on one face of the film itself, so it says nothing of nucleation on another material. Its values are calculated, and use a measurement only where they say so. The precursor and the process may never have been tried, and volatility wasn't calculated. * marks an adsorbed species, (g) a gas and (s) a solid. Formulas show which atoms are joined, and no multiple bonds.", "caveat": "In rev-vdW-DF2's tests of this slab with Cl, CO and an adatom, a finer k-mesh than the energies' moved an energy of adsorption by up to 0.03 eV (1.5%), a wider cell (where the site was the same) by 0.02 eV (0.8%), and more held layers by 0.02 eV (0.9%), where the percentages are of those energies' mean size.", "series": ["Thermal ALD on Mo(110) with O2 and then NH3, in which the metal's precursor changes", "Thermal ALD on Mo(110) from Mo(CH2CHCHCH2)3, in which the co-reactant changes", "Thermal ALD from Mo(CH2CHCHCH2)3 and O2 and then NH3, in which the film or its face changes"], "conditions": "Mo(CH2CHCHCH2)3 at 10 Pa for 2 s, then O2 at 100 Pa for 10 s, then NH3 at 100 Pa for 10 s, each followed by 5 s in vacuum.", "method": {"slab": "The slab was cut from the crystal at rev-vdW-DF2's lattice (a = 3.149 Å), and is 6.7 Å thick, with its lowest 50% of atoms held.", "dft": "Plane-wave PAW DFT in our DFT code. Each adsorbed fragment and each step was calculated alone on a slab about 11 to 14 Å wide. Learned potentials proposed poses and paths, and rev-vdW-DF2 gave the structures and the adsorbates' harmonic vibrations. r²SCAN+rVV10, optB88-vdW and RPBE are single points on those. optB88-vdW is close kin to rev-vdW-DF2, so their agreement shows little. RPBE has no dispersion, and can leave a molecule unbound on those structures, which acts as a false barrier to its landing, so its kinetics means little for bulky precursors.", "network": "The steps were listed by rule: the loss of each ligand, the scissions of small fragments, chosen transfers of H and of ligands, and the ways to volatile products. A step outside that list may be faster. A metal complex or silane that any of our cycles doses is taken only in the pose in which it lands, even where a step makes it on the face. Some have a form that is lower by 0.2 to about 2 eV, so such a step can be far too slow. A larger ligand breaks down only by the one or two routes that a rough search with the learned potential PET-MAD found easiest, and takes H in one order. That choice matters: for one Ru precursor, adding other cycles' carbon fragments cut the growth 7 to 600 times, and the precursor's own deposition thousands of times.", "rates": "Harmonic transition-state theory, on the adsorbates' own modes less a saddle's lowest, with those under 50 cm⁻¹ raised to that, and ideal gases with their full entropy. There's no tunnelling, and equivalent paths count once. Diffusion and a molecule's landing in its adsorbed state are assumed to have no barrier. An atom joins or leaves a solid, with no barrier, as a bare adatom. On a flat face a lone one usually lies well above the solid, so the last ligand may leave more easily at a real step or island. A metal atom can also do so with one of the face's O, as at a kink, and in a further run with one halogen. Either can give etching, which may or may not be real. Where DFT's layers of a compound film's own elements, or of Al or Zn, gather into islands, atoms also pass straight between those and the solids, which can speed etching as well as growth, though a step's values are a lone adatom's. Other atoms first have to leave theirs.", "simulation": "Our own mean-field rate equations, with 15 sites a nm² and nothing fitted to measurements, ran from the clean face for up to 100 cycles. Residues can go on building up for thousands, so even a growth that isn't marked as still changing may later fall, or stop. By-products never return, one with a metal, Si or B but no C or H leaves no faster than its vapour pressure in that functional allows (where it isn't also a reactant, and the calculated solids and 100 Pa of O2 can make it up; RPBE's is often many powers of ten above the others', and can give false etching), and the face keeps its structure. In a cycle, residues stay on top and block the face, and a solid that their chemical potentials favour is only noted. The precursor was also run by itself, on the steps that all its cycles on this face share, and once more with its metal's carbides, nitrides, oxides and phosphides free to grow and one atomic layer of the film within reach. Any carbon of its own can also become graphite, with no barrier, in a third such run, and in no other. In those three its own O, and its N except on a nitride, are crowded as its other fragments are. No other solid has a surface of its own, so the model can miss the growth of an oxide that ends a real window. The cycles ended sooner only where they repeated exactly, or were very slow to integrate. Any others are marked as still changing if their deposit varied by over 5% plus 0.005 atoms a nm² in the last 30, unless they swing. A swing's mean can depend on the time steps. Bare foreign adatoms that are under 1e-20 a site name no solid, unless the face also holds islands of them, or bare carbon chains.", "crowding": "A fragment's binding weakens as in DFT's layers of it, or of one with the same two or more atoms other than H, and steeply beyond the densest, which a small cell can make too sharp for a large ligand. Any other, and NH3, is raised by the layer's spreading pressure times its van der Waals footprint, and if it's volatile by at most its binding. Any attraction in DFT's layers is left out, unless single atoms gather into islands. A gas with a calculated vapour pressure counts as volatile above 1e-4 Pa, a sharp switch that can itself start or stop the growth. Only this cycle's own layers lend their curves, so another cycle on this face may crowd the same fragment differently. A molecule that may lie on top of the layer takes almost no room, so one that evaporates slowly can pile up past a layer. A metal complex's saddle is raised as its reactants are, and any other by the mean of its two sides. There are no hydrogen bonds between unlike species, so NH3 and H2O are hindered too much. In 5678 of our rev-vdW-DF2 calculations of a fragment or a saddle in a layer of another, made after this rule was chosen, the mean rise was 0.52 eV, and 0.80 eV by this rule, whose mean error was 0.50 eV (77% of the rises' mean size). 40% of those layers were of O, CO, Cl or F, and 75% on pure metals. A full layer can jam, since a step's products need their whole size in it, which can give a false lack of growth. Growth can be very sensitive to those sizes: making one residue 7% smaller cut one cycle's a hundredfold, and giving fragments that differ only in H their own sizes, in place of one, moved some onsets by over 200 K, in several functionals alike. The model also assumes that H crowds only H, that bare metal atoms crowd only each other, that a co-reactant's own O, N, halogen, Si, B, Al or Zn species crowd only each other (but for O beside a halide or oxide precursor), and that all the rest crowd each other. In DFT's layers those groups do crowd each other. The assumption stands in for a real layer's defects and for reactions on top of it, so the groups' amounts can add up to more than a real face holds. One further run has a single group. Where a layer was calculated in two cells, and its lone fragment binds more strongly in the wider one than in the narrower, that gain is left out, as is any smaller repulsion."}, "checks_against_measurements": ["This model missed our pass mark against published processes (70% of each outcome right, and temperatures within 50 K, better than guessing their median and 75% in order). So did an earlier version, whose cases guided its changes. It ran at its own doses, on flat faces, and is fitted to no case, but wasn't built blind to any. Growth counted, self-limited or not, at any temperature that the paper tried, unless one foreign solid stayed favoured. The figures are rev-vdW-DF2's. Its new cases are too few for a pass. Of 6 processes that grew the metal, it grew it in 3, but all of those are just old cases with one more dose. In 6 that grew an oxide or a nitride, it grew no metal, but nothing else either. For 7 precursors, its temperatures of decomposition were a mean 219 K from the published ones (42% of the absolute temperature; +162 K with its sign), or 120 K (23%; +40 K) if their carbon can become graphite, against 85 K for guessing their median. Many of the published ones are only upper bounds, and one is disputed. On the old cases, which are no test of the changes, it grew the metal in 19 of the 24 that did (RPBE in 4, and rev-vdW-DF2 in 2 if every adsorbate crowds every other), and wrongly in 3 of the 11 that didn't. It was off by 78 K (16%; +58 K) in 18 lowest reported temperatures of growth, against 47 K for guessing, and by 267 K (50%; +255 K) in 8 of decomposition, or 126 K (24%; +37 K) with graphite, against 86 K. Temperatures outside 50 to 650 °C count as those ends, and without graphite 9 of the 15 precursors didn't decompose below 650 °C. Most of the processes that grew the metal burn the ligands of Ru, Rh or Ir, and none confirms the model's growth from a chloride, or of a silicide or an aluminide.", "Against the tabulated enthalpies of 26 whole reactions of 12 precursors (halides, carbonyls and RuO₄), for each molecule of precursor, the mean absolute error was 1.57 eV (47% of the mean size) in rev-vdW-DF2, 1.59 (47%) in r²SCAN+rVV10, 1.94 (57%) in optB88-vdW and 1.76 (52%) in RPBE. Every one was too far uphill in every method, so the methods' spread doesn't show this error. VASP repeated three of them in all but RPBE, and was a further 0.05 to 0.36 eV uphill (2% to 13% of the error). In rev-vdW-DF2, 93 differences between them of over 0.3 eV (5.1 on average) were 15% off, and 95% had the right sign. So rev-vdW-DF2 missed our pass mark (0.5 eV and 15%). For 3 that burn two precursors' ligands, the mean absolute error was 5.53 eV (8.9% of the mean size) in rev-vdW-DF2, 4.46 (7.1%) in r²SCAN+rVV10, 5.67 (9.1%) in optB88-vdW and 4.88 (7.8%) in RPBE. So rev-vdW-DF2 missed our pass mark (the same).", "Against 15 barriers of small molecules on Ru, Rh, Ir and NiAl, derived from measurements (three are those of functionals that match molecular beams, one of them RPBE), the mean absolute error was 0.41 eV (46% of the mean size) in rev-vdW-DF2, 0.50 (55%) in r²SCAN+rVV10, 0.35 (39%) in optB88-vdW and 0.16 (18%) in RPBE. On average rev-vdW-DF2 put the 7 from the gas 0.56 eV (77%) too low, the 5 splittings on the surface 0.29 eV (31%) too low and the 3 recombinations 0.28 eV (22%) too high. In rev-vdW-DF2, 29 differences between them of over 0.2 eV (0.87 on average) were 58% off, and 86% had the right sign. So rev-vdW-DF2 missed our pass mark (0.2 eV and 25%, with differences under 50% off and 85% right in sign). RPBE met it. Trends between faces are barely tested. No measured case had a halogen, a precursor or a large ligand, or was on Mo or a silicide.", "Against 9 binding energies of H, O and small molecules on Ru, Rh and Ir, derived from measurements, the mean absolute error was 0.33 eV (29% of the mean size) in rev-vdW-DF2, 0.49 (43%) in r²SCAN+rVV10, 0.33 (29%) in optB88-vdW and 0.29 (25%) in RPBE. In rev-vdW-DF2, all of them were too strong. RPBE's error is mostly that of NH₃ and two alkanes, which it binds too weakly or not at all. In rev-vdW-DF2, 7 differences between them of over 0.2 eV (0.61 on average) were 25% off, and 100% had the right sign. So rev-vdW-DF2 missed our pass mark (0.2 eV and 25%, with differences under 50% off and 85% right in sign). Trends between faces are barely tested. No measured case had a halogen, a precursor or a large ligand, or was on Mo or a compound."], "this_network": {"fragments": 71, "steps": {"with a saddle": 132, "with no saddle on their lowest proposed path": 2, "with an estimated top": 4, "left out for want of a value": 1}, "layers": 17, "left_out": ["Mo(CH2CHCHCH2)3* + O* → Mo(CH2CHCHCH2)2* + CH2CHCH(CH2)O*"]}, "how_steps_are_given": "Each functional's list is the reaction energy and the barrier (electronic, in eV), and log10 of the rate constant per second at 200, 300 and 400 °C. All are for the bare face, and count from reactants that lie apart, so crowding changes them. A rate is the constant times each reactant's coverage, and a landing's is for one site at its dose's pressure. The bonds and the prefactor are rev-vdW-DF2's, and the prefactor goes with the electronic barrier at 300 °C. The lists of fastest steps rank only scissions, chosen transfers and desorption, and not additions or most other reverse steps, which may be faster.", "cycle": {"simulation": "rev-vdW-DF2's at 400 °C", "outcome": "self-limited growth, with solid MoO2 favoured", "its last cycle's balance for each Mo atom, to two figures, without traces but with side reactions, which an endless supply of gas can make huge": "Mo(CH2CHCHCH2)3(g) + 9.8 O2(g) → Mo(s) + 0.47 CH2CHCHCH2(g) + 9.6 CO2(g) + 0.54 CO(g) + 7.6 H2(g)", "route": "One closed route along that cycle's net flows, for one unit of Mo. Others run beside it, so its net reaction needn't be the balance. On balance this route takes up no NH3.", "net": {"reaction": "Mo(CH2CHCHCH2)3(g) + 12 O2(g) → Mo(s) + 12 CO2(g) + 9 H2(g)", "electronic energy, and free energy at 200, 300 and 400 °C with each gas at 1 bar, in eV": {"rev-vdW-DF2": [-48.33, -53.99, -54.91, -55.86], "r²SCAN+rVV10": [-47.2, -52.86, -53.78, -54.73], "optB88-vdW": [-48.56, -54.22, -55.14, -56.09], "RPBE": [-48.32, -53.98, -54.9, -55.85]}, "agreement": "The functionals agree on the sign at 300 °C, where they differ by up to 1.36 eV, or 2% of its mean size.", "by_other_methods": {"about": "Enthalpy at 298 K, partly from measurement. The gases and the solid's free atoms are in each method, in Gaussians, with rev-vdW-DF2's vibrations. The atoms condense by their elements' measured enthalpies of sublimation (CRC Handbook, 2000), and a compound forms from its elements in rev-vdW-DF2. It has no spin–orbit coupling, whose lowering of a heavy atom would put deposition further downhill. No rate or simulation uses it. Against the tabulated enthalpies of 12 reductions of gaseous halides and oxides by H₂, the mean absolute error was 0.46 eV (20% of the mean size) in ωB97M-V, 0.55 (23%) in ωB97M(2) and 0.35 (15%) in CCSD(T). So ωB97M-V missed our pass mark (0.5 eV and 15%). On the 26 reactions by which the slabs' methods were checked, the mean absolute error was 0.72 eV (21% of the mean size) in ωB97M-V, 0.85 (25%) in ωB97M(2) and 0.32 (9.4%) in CCSD(T). On the 3 that burn ligands, the mean absolute error was 1.68 eV (2.7% of the mean size) in ωB97M-V, 1.68 (2.7%) in ωB97M(2) and 0.32 (2.1%) in CCSD(T) (on the 1 that gave a value). No scored case had Rh or Ir.", "enthalpy_at_25_°C_eV": {"CCSD(T)": -52.2, "ωB97M-V": -51.79, "ωB97M(2)": -51.46}}}, "doses": [{"dose": "Mo(CH2CHCHCH2)3", "sum": "Mo(CH2CHCHCH2)3(g) → Mo(s) + 9 H2(g) + 6 C2*", "steps": [{"step": "Mo(CH2CHCHCH2)3(g) → Mo(CH2CHCHCH2)3*", "rev-vdW-DF2": [-6.94, 0.0, 3.7, 3.7, 3.6], "r²SCAN+rVV10": [-7.72, 0.0, 3.7, 3.7, 3.6], "optB88-vdW": [-6.38, 0.0, 3.7, 3.7, 3.6], "RPBE": [-3.65, 0.0, 3.7, 3.7, 3.6]}, {"step": "Mo(CH2CHCHCH2)3* → Mo(CH2CHCHCH2)2(CH2CHCCH2)* + H*", "rev-vdW-DF2": [-0.38, 0.52, 9.1, 9.9, 10.4], "r²SCAN+rVV10": [-0.42, 0.56, 8.7, 9.5, 10.1], "optB88-vdW": [-0.37, 0.55, 8.8, 9.6, 10.2], "RPBE": [-0.36, 0.55, 8.7, 9.6, 10.2], "bonds_at_the_saddle": "C–H 1.65 Å", "log10_prefactor": 14.4}, {"step": "Mo(CH2CHCHCH2)2(CH2CHCCH2)* → Mo(CH2CHCHCH2)2* + CH2CHCCH2*", "rev-vdW-DF2": [-0.36, 0.3, 10.4, 10.9, 11.2], "r²SCAN+rVV10": [-0.39, 0.3, 10.4, 10.9, 11.2], "optB88-vdW": [-0.43, 0.33, 10.1, 10.6, 11.0], "RPBE": [-0.52, 0.31, 10.3, 10.8, 11.1], "bonds_at_the_saddle": "Mo–C 3.28 Å", "log10_prefactor": 13.5}, {"step": "Mo(CH2CHCHCH2)2* → Mo(CH2CHCHCH2)(CH2CHCCH2)* + H*", "rev-vdW-DF2": [-0.32, 0.59, 8.1, 9.0, 9.6], "r²SCAN+rVV10": [-0.41, 0.62, 7.7, 8.7, 9.4], "optB88-vdW": [-0.28, 0.63, 7.7, 8.6, 9.3], "RPBE": [-0.23, 0.64, 7.5, 8.5, 9.2], "bonds_at_the_saddle": "C–H 1.67 Å", "log10_prefactor": 14.1}, {"step": "Mo(CH2CHCHCH2)(CH2CHCCH2)* → Mo(CH2CHCHCH2)* + CH2CHCCH2*", "rev-vdW-DF2": [-0.36, 0.72, 5.9, 7.2, 8.2], "r²SCAN+rVV10": [-0.39, 0.86, 4.4, 6.0, 7.2], "optB88-vdW": [-0.34, 0.63, 6.8, 8.0, 8.9], "RPBE": [-0.48, 0.67, 6.5, 7.7, 8.6], "bonds_at_the_saddle": "Mo–C 2.54 Å", "log10_prefactor": 13.6}, {"step": "Mo(CH2CHCHCH2)* → Mo* + CH2CHCHCH2*", "rev-vdW-DF2": [0.05, 0.66, 5.9, 7.2, 8.2], "r²SCAN+rVV10": [0.04, 0.72, 5.4, 6.8, 7.8], "optB88-vdW": [0.04, 0.56, 7.0, 8.1, 8.9], "RPBE": [0.0, 0.56, 7.0, 8.2, 9.0], "bonds_at_the_saddle": "Mo–C 2.94 Å", "log10_prefactor": 13.1}, {"step": "CH2CHCHCH2* → CH2CHCCH2* + H*", "rev-vdW-DF2": [-0.56, 0.35, 10.6, 11.1, 11.4], "r²SCAN+rVV10": [-0.62, 0.37, 10.4, 10.9, 11.3], "optB88-vdW": [-0.55, 0.38, 10.3, 10.8, 11.2], "RPBE": [-0.54, 0.38, 10.3, 10.8, 11.2], "bonds_at_the_saddle": "C–H 1.64 Å", "log10_prefactor": 14.2}, {"step": "CH2CHCCH2* → CH2CHCCH* + H*", "times": "3", "rev-vdW-DF2": [-0.73, 0.28, 11.3, 11.6, 11.9], "r²SCAN+rVV10": [-0.81, 0.28, 11.3, 11.6, 11.9], "optB88-vdW": [-0.67, 0.34, 10.6, 11.1, 11.5], "RPBE": [-0.69, 0.31, 11.0, 11.4, 11.7], "bonds_at_the_saddle": "C–H 1.49 Å", "log10_prefactor": 14.1}, {"step": "CH2CHCCH* → CHCHCCH* + H*", "times": "3", "rev-vdW-DF2": [-0.33, 0.51, 9.1, 9.9, 10.4], "r²SCAN+rVV10": [-0.38, 0.54, 8.8, 9.6, 10.2], "optB88-vdW": [-0.33, 0.54, 8.7, 9.5, 10.1], "RPBE": [-0.28, 0.55, 8.7, 9.5, 10.1], "bonds_at_the_saddle": "C–H 1.61 Å", "log10_prefactor": 14.3}, {"step": "CHCHCCH* → C2H2* + CHC*", "times": "3", "rev-vdW-DF2": [-0.95, 0.41, 8.9, 9.6, 10.1], "r²SCAN+rVV10": [-1.09, 0.4, 9.0, 9.7, 10.2], "optB88-vdW": [-0.95, 0.46, 8.4, 9.2, 9.8], "RPBE": [-0.97, 0.46, 8.4, 9.2, 9.8], "bonds_at_the_saddle": "C–C 1.85 Å", "log10_prefactor": 13.2}, {"step": "C2H2* → CHC* + H*", "times": "3", "rev-vdW-DF2": [-0.03, 1.07, 3.5, 5.3, 6.5], "r²SCAN+rVV10": [-0.08, 1.12, 3.0, 4.8, 6.1], "optB88-vdW": [-0.01, 1.1, 3.2, 5.0, 6.3], "RPBE": [0.01, 1.12, 3.0, 4.9, 6.2], "bonds_at_the_saddle": "C–H 1.69 Å", "log10_prefactor": 14.7}, {"step": "CHC* → C2* + H*", "times": "6", "rev-vdW-DF2": [-0.15, 1.0, 3.8, 5.5, 6.6], "r²SCAN+rVV10": [-0.21, 1.02, 3.6, 5.3, 6.5], "optB88-vdW": [-0.14, 1.05, 3.3, 5.1, 6.3], "RPBE": [-0.1, 1.05, 3.3, 5.0, 6.3], "bonds_at_the_saddle": "C–H 1.39 Å", "log10_prefactor": 14.3}, {"step": "2 H* → H2*, with no saddle by assumption", "times": "9", "note": "Many starts of H2* fell apart as they relaxed on the learned potential PET-MAD, so the simulation lets it split and rejoin with no saddle, beside any path that has one. DFT didn't test that.", "reaction_energy_eV": {"rev-vdW-DF2": 1.01, "r²SCAN+rVV10": 1.13, "optB88-vdW": 0.99, "RPBE": 0.95}}, {"step": "H2* → H2(g)", "times": "9", "rev-vdW-DF2": [0.4, 0.4, 10.5, 11.1, 11.6], "r²SCAN+rVV10": [0.49, 0.49, 9.5, 10.3, 10.9], "optB88-vdW": [0.35, 0.35, 11.0, 11.6, 11.9], "RPBE": [0.21, 0.21, 12.6, 12.8, 13.0], "log10_prefactor": 14.7}, {"step": "Mo* → Mo(s)", "reaction_energy_eV": {"rev-vdW-DF2": -1.12, "r²SCAN+rVV10": -1.18, "optB88-vdW": -1.03, "RPBE": -0.99}}]}, {"dose": "O2", "sum": "12 O2(g) + 6 C2* → 12 CO2(g)", "steps": [{"step": "O2(g) → O2*", "times": "12", "rev-vdW-DF2": [-1.65, 0.0, 5.2, 5.1, 5.1], "r²SCAN+rVV10": [-1.42, 0.0, 5.2, 5.1, 5.1], "optB88-vdW": [-1.7, 0.0, 5.2, 5.1, 5.1], "RPBE": [-1.24, 0.0, 5.2, 5.1, 5.1]}, {"step": "O2* → 2 O*, with no saddle by assumption", "times": "12", "note": "Many starts of O2* fell apart as they relaxed on the learned potential PET-MAD, so the simulation lets it split and rejoin with no saddle, beside any path that has one. DFT didn't test that.", "reaction_energy_eV": {"rev-vdW-DF2": -6.85, "r²SCAN+rVV10": -7.38, "optB88-vdW": -6.89, "RPBE": -6.29}}, {"step": "C2* + O* → CCO*", "times": "6", "rev-vdW-DF2": [2.17, 2.7, -15.2, -10.2, -6.7], "r²SCAN+rVV10": [2.36, 2.87, -17.0, -11.7, -8.0], "optB88-vdW": [2.22, 2.74, -15.7, -10.6, -7.0], "RPBE": [1.98, 2.7, -15.2, -10.2, -6.7], "bonds_at_the_saddle": "C–O 1.58 Å", "log10_prefactor": 13.5}, {"step": "CCO* → CO* + C*", "times": "6", "rev-vdW-DF2": [-0.3, 0.84, 4.9, 6.4, 7.5], "r²SCAN+rVV10": [-0.37, 0.89, 4.4, 6.1, 7.2], "optB88-vdW": [-0.3, 0.79, 5.4, 6.9, 7.9], "RPBE": [-0.23, 0.64, 7.0, 8.2, 9.1], "bonds_at_the_saddle": "C–C 1.78 Å", "log10_prefactor": 13.9}, {"step": "C* + O* → CO*", "times": "6", "rev-vdW-DF2": [1.73, 2.56, -13.8, -9.0, -5.7], "r²SCAN+rVV10": [1.88, 2.79, -16.1, -11.0, -7.4], "optB88-vdW": [1.71, 2.54, -13.5, -8.8, -5.5], "RPBE": [1.4, 2.42, -12.3, -7.8, -4.7], "bonds_at_the_saddle": "C–O 1.88 Å", "log10_prefactor": 13.5}, {"step": "CO* + O* → CO2*", "times": "12", "rev-vdW-DF2": [1.47, 1.74, -5.9, -2.7, -0.4], "r²SCAN+rVV10": [1.56, 1.86, -7.2, -3.8, -1.3], "optB88-vdW": [1.51, 1.76, -6.1, -2.8, -0.5], "RPBE": [1.58, 1.77, -6.2, -2.9, -0.6], "bonds_at_the_saddle": "C–O 1.66 Å", "log10_prefactor": 12.6}, {"step": "CO2* → CO2(g)", "times": "12", "rev-vdW-DF2": [1.55, 1.55, 0.1, 3.0, 5.0], "r²SCAN+rVV10": [1.77, 1.77, -2.2, 1.0, 3.3], "optB88-vdW": [1.54, 1.54, 0.2, 3.1, 5.1], "RPBE": [0.58, 0.58, 10.5, 11.6, 12.3], "log10_prefactor": 16.7}]}]}, "competing_reactions": {"fastest_steps_of_each_reactant_and_ligand": {"Mo(CH2CHCHCH2)3*": [{"step": "Mo(CH2CHCHCH2)3* → Mo(CH2CHCHCH2)2(CH2CHCCH2)* + H*", "values": "as above"}, {"step": "Mo(CH2CHCHCH2)3* → Mo(CH2CHCHCH2)2* + CH2CHCHCH2*", "rev-vdW-DF2": [-0.17, 0.88, 4.5, 6.1, 7.3], "r²SCAN+rVV10": [-0.2, 0.94, 3.8, 5.6, 6.8], "optB88-vdW": [-0.26, 0.84, 4.9, 6.5, 7.6], "RPBE": [-0.35, 0.78, 5.6, 7.0, 8.0], "bonds_at_the_saddle": "Mo–C 3.18 Å", "log10_prefactor": 13.9}, {"step": "Mo(CH2CHCHCH2)3* + O* → Mo(CH2CHCHCH2)2(CH2CHCCH2)* + OH*", "rev-vdW-DF2": [0.74, 2.7, -14.9, -10.0, -6.6], "r²SCAN+rVV10": [0.75, 2.81, -16.1, -11.0, -7.4], "optB88-vdW": [0.75, 2.71, -15.0, -10.1, -6.7], "RPBE": [0.75, 2.73, -15.2, -10.3, -6.8], "bonds_at_the_saddle": "C–H 1.53 Å, H–O 1.17 Å", "log10_prefactor": 13.7}, {"step": "Mo(CH2CHCHCH2)3* → Mo(CH2CHCHCH2)3(g)", "rev-vdW-DF2": [6.94, 6.94, -58.4, -44.8, -35.3], "r²SCAN+rVV10": [7.72, 7.72, -66.8, -51.7, -41.1], "optB88-vdW": [6.38, 6.38, -52.4, -39.8, -31.0], "RPBE": [3.65, 3.65, -23.3, -15.8, -10.6], "log10_prefactor": 16.2}], "O2*": [{"step": "O2* → 2 O*", "rev-vdW-DF2": [-6.85, 0.08, 11.6, 11.7, 11.8], "r²SCAN+rVV10": [-7.38, 0.05, 11.9, 12.0, 12.1], "optB88-vdW": [-6.89, 0.08, 11.6, 11.8, 11.9], "RPBE": [-6.29, 0.14, 11.0, 11.2, 11.4], "bonds_at_the_saddle": "O–O 1.30 Å", "log10_prefactor": 12.4}, {"step": "O2* → O2(g)", "rev-vdW-DF2": [1.65, 1.65, -1.2, 1.7, 3.7], "r²SCAN+rVV10": [1.42, 1.42, 1.2, 3.7, 5.4], "optB88-vdW": [1.7, 1.7, -1.8, 1.2, 3.3], "RPBE": [1.24, 1.24, 3.1, 5.3, 6.8], "log10_prefactor": 16.2}], "NH3*": [{"step": "NH3* + N* → NH2* + NH*", "rev-vdW-DF2": [-0.63, 0.58, 7.3, 8.1, 8.7], "r²SCAN+rVV10": [-0.65, 0.62, 7.0, 7.8, 8.4], "optB88-vdW": [-0.62, 0.6, 7.1, 7.9, 8.5], "RPBE": [-0.45, 0.7, 6.1, 7.1, 7.8], "bonds_at_the_saddle": "N–H 1.22 Å, N–H 1.45 Å", "log10_prefactor": 13.2}, {"step": "NH3* → NH2* + H*", "rev-vdW-DF2": [-0.83, 0.76, 5.8, 6.9, 7.7], "r²SCAN+rVV10": [-0.9, 0.78, 5.7, 6.8, 7.6], "optB88-vdW": [-0.82, 0.82, 5.2, 6.4, 7.3], "RPBE": [-0.65, 0.92, 4.1, 5.5, 6.5], "bonds_at_the_saddle": "N–H 1.33 Å", "log10_prefactor": 13.6}, {"step": "NH3* → NH3(g)", "rev-vdW-DF2": [1.12, 1.12, 4.3, 6.2, 7.5], "r²SCAN+rVV10": [1.21, 1.21, 3.3, 5.4, 6.8], "optB88-vdW": [1.12, 1.12, 4.3, 6.2, 7.4], "RPBE": [0.67, 0.67, 9.1, 10.2, 10.8], "log10_prefactor": 16.0}], "CH2CHCHCH2*": [{"step": "CH2CHCHCH2* → CH2CHCCH2* + H*", "values": "as above"}, {"step": "CH2CHCHCH2* + O* → CH2CHCCH2* + OH*", "rev-vdW-DF2": [0.56, 1.38, -0.5, 1.9, 3.6], "r²SCAN+rVV10": [0.55, 1.47, -1.5, 1.0, 2.9], "optB88-vdW": [0.57, 1.43, -1.1, 1.4, 3.2], "RPBE": [0.57, 1.42, -1.0, 1.5, 3.2], "bonds_at_the_saddle": "C–H 1.59 Å, H–O 1.28 Å", "log10_prefactor": 14.0}, {"step": "CH2CHCHCH2* → CH2CHCHCH2(g)", "rev-vdW-DF2": [2.9, 2.9, -13.1, -7.6, -3.7], "r²SCAN+rVV10": [3.27, 3.27, -17.0, -10.8, -6.5], "optB88-vdW": [2.67, 2.67, -10.7, -5.6, -2.0], "RPBE": [1.49, 1.49, 1.9, 4.8, 6.8], "log10_prefactor": 17.9}]}, "the_precursor_alone": {"about": "One dose and purge of the precursor on the clean face at 400 °C, in rev-vdW-DF2's simulation.", "gases_given_off_less_taken_up_per_nm2": {"H2(g)": 11, "Mo(CH2CHCHCH2)3(g)": -1.2, "CH2CHCHCH2(g)": 0.034}, "left_on_each_nm2": {"C2*": 6.7, "C*": 0.86}, "one_of_its_routes": "Mo(CH2CHCHCH2)3(g) → Mo(s) + 9 H2(g) + 6 C2*", "steps": [{"step": "Mo(CH2CHCHCH2)3(g) → Mo(CH2CHCHCH2)3*", "values": "as above"}, {"step": "Mo(CH2CHCHCH2)3* → Mo(CH2CHCHCH2)2(CH2CHCCH2)* + H*", "values": "as above"}, {"step": "Mo(CH2CHCHCH2)2(CH2CHCCH2)* → Mo(CH2CHCHCH2)2* + CH2CHCCH2*", "values": "as above"}, {"step": "Mo(CH2CHCHCH2)2* → Mo(CH2CHCHCH2)(CH2CHCCH2)* + H*", "values": "as above"}, {"step": "Mo(CH2CHCHCH2)(CH2CHCCH2)* → Mo(CH2CHCHCH2)* + CH2CHCCH2*", "values": "as above"}, {"step": "Mo(CH2CHCHCH2)* → Mo* + CH2CHCHCH2*", "values": "as above"}, {"step": "CH2CHCHCH2* → CH2CHCCH2* + H*", "values": "as above"}, {"step": "CH2CHCCH2* → CH2CHCCH* + H*", "times": "3", "values": "as above"}, {"step": "CH2CHCCH* → CHCHCCH* + H*", "times": "3", "values": "as above"}, {"step": "CHCHCCH* → C2H2* + CHC*", "times": "3", "values": "as above"}, {"step": "C2H2* → CHC* + H*", "times": "3", "values": "as above"}, {"step": "CHC* → C2* + H*", "times": "6", "values": "as above"}, {"step": "2 H* → H2*, with no saddle by assumption", "times": "9", "values": "as above"}, {"step": "H2* → H2(g)", "times": "9", "values": "as above"}, {"step": "Mo* → Mo(s)", "values": "as above"}]}, "by_thermodynamics": {"about": "Each reactant's most favourable overall reaction by itself or with the film, whatever its rate, among the calculated solids and this network's gases, by rev-vdW-DF2's free energy at 300 °C.", "Mo(CH2CHCHCH2)3": {"reaction": "23 Mo(s) + Mo(CH2CHCHCH2)3(g) → 12 Mo2C(s) + 9 H2(g)", "electronic energy, and free energy at 200, 300 and 400 °C with each gas at 1 bar, in eV": {"rev-vdW-DF2": [-8.27, -14.92, -15.85, -16.83], "r²SCAN+rVV10": [-6.87, -13.52, -14.46, -15.43], "optB88-vdW": [-7.61, -14.26, -15.19, -16.16], "RPBE": [-5.24, -11.89, -12.82, -13.8]}, "agreement": "The functionals agree on the sign at 300 °C, where they differ by up to 3.03 eV, or 21% of its mean size."}, "O2": {"reaction": "Mo(s) + O2(g) → MoO2(s)", "electronic energy, and free energy at 200, 300 and 400 °C with each gas at 1 bar, in eV": {"rev-vdW-DF2": [-6.27, -5.32, -5.13, -4.94], "r²SCAN+rVV10": [-6.48, -5.53, -5.34, -5.15], "optB88-vdW": [-6.56, -5.61, -5.42, -5.23], "RPBE": [-5.19, -4.23, -4.04, -3.86]}, "agreement": "The functionals agree on the sign at 300 °C, where they differ by up to 1.38 eV, or 28% of its mean size."}, "NH3": {"reaction": "2 Mo(s) + NH3(g) → Mo2N(s) + 3/2 H2(g)", "electronic energy, and free energy at 200, 300 and 400 °C with each gas at 1 bar, in eV": {"rev-vdW-DF2": [-0.29, -0.78, -0.82, -0.86], "r²SCAN+rVV10": [-0.12, -0.61, -0.64, -0.69], "optB88-vdW": [-0.35, -0.84, -0.88, -0.92], "RPBE": [0.37, -0.12, -0.16, -0.2]}, "agreement": "The functionals agree on the sign at 300 °C, where they differ by up to 0.72 eV, or 115% of its mean size."}}, "decomposition_in_the_gas": {"method": "Single points in Gaussian bases in our DFT code, on PBE0-D3(BJ) structures, for the single steps that a search with the learned potential OrbMol-v2 found likeliest. Saddles have transition-state theory's rates, and bonds that break without one a ceiling, from rejoining at every collision. The rates are for 10 Pa of the vapour in 100 Pa of N2, and are forward ones alone, so less is lost where the products rejoin. Surfaces, chains and routes of several steps aren't counted, and can be far faster. Against 5 measured rates of silanes' and aluminium alkyls' eliminations at high pressure, the rates were off by a mean factor of 18.1 in ωB97M-V, 19.8 in PBE0-D3(BJ) and 86.0 in r²SCAN-D4. As free-energy barriers, in ωB97M-V, 8 differences between them of over 0.2 eV (0.68 on average) were 29% off, and 100% had the right sign. So ωB97M-V missed our pass mark (tenfold, with differences under 50% off and 85% right in sign). No transition metal's rate was checked, nor the slowing at low pressure. These rates aren't in the simulation.", "Mo(CH2CHCHCH2)3": {"fastest_at_400_°C": "Mo(CH2CHCHCH2)3 → Mo(CH2CHCHCH2)2 + CH2CHCHCH2", "doubts": ["Some of these results are doubtful; see the notes after them."], "log10 of a ceiling on the calculated channels' forward rate per second at 200, 300 and 400 °C": {"ωB97M-V": [4.3, 6.0, 6.5], "PBE0-D3(BJ)": [4.0, 5.9, 6.5], "r²SCAN-D4": [4.0, 5.9, 6.5], "ωB97M(2)": [-1.0, 2.9, 5.4], "CCSD(T)": [1.0, 4.5, 6.1]}, "notes_on_the_results": {"doubts": ["The fastest channel, Mo(CH2CHCHCH2)3 → Mo(CH2CHCHCH2)2 + CH2CHCHCH2, needs a change of spin, so its real rate may be lower by many powers of ten.", "ωB97M-V's energy of Mo(CH2CHCHCH2)3 → Mo(CH2CHCHCH2)2 + CH2CHCHCH2 is 32 kJ/mol below CCSD(T)'s 198 (both electronic), so the main value is unsure.", "The energy of Mo(CH2CHCHCH2)3 → Mo(CH2CHCHCH2)2 + CH2CHCHCH2 by ωB97M(2) lies 47 kJ/mol outside the other functionals' 165 to 169 (all electronic). Either side may be wrong."]}}, "O2": {"fastest_at_400_°C": "O2 → 2 O", "log10 of a ceiling on the calculated channels' forward rate per second at 200, 300 and 400 °C": {"ωB97M-V": [-48.3, -38.7, -32.0], "PBE0-D3(BJ)": [-49.1, -39.4, -32.5], "r²SCAN-D4": [-51.4, -41.2, -34.1], "ωB97M(2)": [-47.9, -38.4, -31.7], "CCSD(T)": [-45.8, -36.6, -30.2]}}, "NH3": {"fastest_at_400_°C": "NH3 → NH2 + H", "log10 of a ceiling on the calculated channels' forward rate per second at 200, 300 and 400 °C": {"ωB97M-V": [-38.2, -29.6, -23.6], "PBE0-D3(BJ)": [-36.8, -28.6, -22.7], "r²SCAN-D4": [-36.3, -28.1, -22.3], "ωB97M(2)": [-38.4, -29.8, -23.8], "CCSD(T)": [-37.9, -29.4, -23.5]}}}}, "simulated_growth": {"about": "Simulated every 25 °C. Growth is the metal's atoms a nm² in the last cycle, and counts from 0.15. It's unlimited, as in chemical vapour deposition, if it's over 30 or if a dose of the precursor by itself still deposits over a quarter as much after 200 to 1,900 s of it, on the shared steps, which lack any traps or routes that this cycle's add. That deposit may then still be changing, by tenfold or more. What one reactant deposits otherwise is named at about that share, and etching is a net loss of the metal. Such rates assume an endless supply of gas. Self-limited growth needn't be saturated, since the cycle may clear the residues that stop a reactant by itself. A window is where growth is self-limited, the metal's share of the deposit is within 9 at.% of the film's, the precursor doesn't go on depositing with its residues, and no foreign solid is named. One is named only if it's favoured at the end of every dose (in unlimited growth, of the precursor's), among the elements and the incomplete set of compounds, nearly all binary, that were calculated. The face also has to hold over one atom a nm² of each of its foreign elements, even if only in whole ligands, so a solid may be favoured within a window too. Of several, the one that gains most for each of its atoms is named, though another may be more stable. Wherever growth passed those tests as self-limited, up to five cycles were also run with the precursor's dose 100 times as long, and likewise with that of any co-reactant with Al or Zn. The precursor's part of a deposit is its metal, and that co-reactant's is all the rest. Unless that part was then under 4.5 atoms a nm², or under 7.5 times the usual growth, whole runs followed with the dose 10 and 100 times as long, and one that swings gives its mean. A rise from one length to the next is steep if each usual dose's length adds over 0.15 atoms a nm², and over a quarter of the usual growth. Growth doesn't count as self-limited where that part passes 45 atoms a nm² (80 for the precursor on a metal, with a co-reactant of Si or B, or with one of Al or Zn where the precursor alone deposits under 0.15) with or after a steep rise, even if it then levels off. Where the hundredfold dose gave under 45, but over 13.5 and over 22.5 times the usual growth, a dose 1,000 times as long was run too, which counts only if its own rise is steep. All those runs start from the clean face, which a longer dose can poison sooner, so a rise can be missed. The amounts are given up to 400 °C, and not for the further runs. All four functionals put every checked deposition from a halide, a carbonyl or RuO4 too far uphill, by about half of its enthalpy's mean size, so a lack of growth, or etching, may be false even where they agree.", "doubt": "As the precursor lands, a ligand already lets go of much of its hold on the metal, so its binding includes that, and its first barriers aren't those of the whole molecule. Whether a search finds such a form is partly chance, and can make similar precursors' binding differ by over 2 eV. The precursor's carbon has no sink in the model's main runs, so any that stays shuts the face, and limits the growth by assumption. A lack of deposition by the precursor alone, or a window's upper end, is therefore no sign that it's stable. In the other limit, if its carbon can also become graphite with no barrier, which may be too easy, the precursor alone first goes on depositing at 125 °C in rev-vdW-DF2. Only bare C atoms and chains become graphite, so any other fragments can jam the face, and delay that by over 100 K. Near or below the simulated amounts of O*, DFT's layers rebuild the face or react, so their saturation is unsure, and a real face may go on reacting.", "rev-vdW-DF2": {"outcomes": {"50 to 350 °C": "no growth of Mo, with solid MoO2 favoured", "375 to 400 °C": "self-limited growth, with solid MoO2 favoured", "425 to 650 °C": "self-limited growth"}, "°C": [100, 150, 200, 250, 300, 350, 400], "Mo in a cycle": [0, 0, 0, 0, 0, 0, 1.4], "Mo from the precursor alone, with no sink for its carbon": [0.028, 0, 0, 0, 0, 0, 0], "Mo from the precursor alone, if its residues can form solids, and its carbon graphite, with no barrier": [0.13, 3.5, 5.6, 1800, 140000, 130000, 130000], "C left in broken ligands by its first dose": [9.1, 14, 14, 14, 14, 14, 14], "at_350_°C_where_the_cycles_give_no_growth": {"left_on_each_nm2": {"O*": 16, "MoO(CH2CHCHCH2)*": 2.2}}}, "r²SCAN+rVV10": {"outcomes": {"50 to 400 °C": "no growth of Mo, with solid MoO2 favoured", "425 to 450 °C": "self-limited growth, with solid MoO2 favoured", "475 to 650 °C": "self-limited growth"}, "°C": [100, 150, 200, 250, 300, 350, 400], "Mo in a cycle": [0, 0, 0, 0, 0, 0, 0], "Mo from the precursor alone, with no sink for its carbon": [0, 0, 0, 0, 0, 0, 0], "Mo from the precursor alone, if its residues can form solids, and its carbon graphite, with no barrier": [0, 3.4, 3.5, 8.1, 1800, 130000, 130000], "C left in broken ligands by its first dose": [8.7, 11, 14, 14, 14, 14, 14], "at_400_°C_where_the_cycles_give_no_growth": {"left_on_each_nm2": {"O*": 15, "MoO(CH2CHCHCH2)*": 2.3}}}, "optB88-vdW": {"outcomes": {"50 to 350 °C": "no growth of Mo, with solid MoO2 favoured", "375 to 400 °C": "self-limited growth, with solid MoO2 favoured", "425 to 650 °C": "self-limited growth"}, "°C": [100, 150, 200, 250, 300, 350, 400], "Mo in a cycle": [0, 0, 0, 0, 0, 0, 1.8], "Mo from the precursor alone, with no sink for its carbon": [0, 0, 0, 0, 0, 0, 0], "Mo from the precursor alone, if its residues can form solids, and its carbon graphite, with no barrier": [2.7, 3.7, 780, 15000, 120000, 130000, 130000], "C left in broken ligands by its first dose": [14, 14, 14, 14, 14, 14, 14], "at_350_°C_where_the_cycles_give_no_growth": {"left_on_each_nm2": {"O*": 16, "MoO(CH2CHCHCH2)*": 2.2}}}, "RPBE": {"outcomes": {"50 to 275 °C": "no growth of Mo, with solid Mo4O11 favoured", "300 to 325 °C": "self-limited growth, with solid Mo4O11 favoured", "350 to 650 °C": "self-limited growth"}, "°C": [100, 150, 200, 250, 300, 350, 400], "Mo in a cycle": [0, 0, 0, 0, 1.4, 1.5, 1.5], "Mo from the precursor alone, with no sink for its carbon": [0, 0, 0, 0, 0, 0, 0], "Mo from the precursor alone, if its residues can form solids, and its carbon graphite, with no barrier": [4.9, 120, 2100, 20000, 110000, 130000, 130000], "earlier_cycles_that_did_grow_where_the_last_doesn't,_if_ten_or_more": {"125 °C": 13, "150 °C": 28, "175 °C": 33, "200 °C": 37, "225 °C": 41, "250 °C": 46, "275 °C": 59}, "C left in broken ligands by its first dose": [12, 12, 12, 12, 12, 12, 12], "at_275_°C_where_the_cycles_give_no_growth": {"left_on_each_nm2": {"O*": 14, "MoO(CH2CHCHCH2)*": 2.2}}}, "rev-vdW-DF2, if every adsorbate crowds every other": {"50 to 150 °C": "no growth of Mo, with solid C favoured", "175 to 650 °C": "no growth of Mo, with solid MoO2 favoured"}}, "one_simulated_cycle": {"about": "Cycle 3 of rev-vdW-DF2's simulation at 400 °C, on each nm². Only the largest amounts are given.", "doses": [{"dose": "Mo(CH2CHCHCH2)3", "gases_given_off_less_taken_up": {"H2(g)": 11, "Mo(CH2CHCHCH2)3(g)": -1.4, "CO(g)": 0.71, "CH2CHCHCH2(g)": 0.68, "CO2(g)": 0.18}, "left_after_its_purge": {"O*": 14, "C2*": 6.2, "C*": 1.4}}, {"dose": "O2", "gases_given_off_less_taken_up": {"O2(g)": -14, "CO2(g)": 14, "CO(g)": 0.066}, "left_after_its_purge": {"O*": 15}}, {"dose": "NH3", "gases_given_off_less_taken_up": {"O2(g)": 0.04}, "left_after_its_purge": {"O*": 15}}]}, "simulated_window_up_to_400_°C": {"rev-vdW-DF2": "none", "r²SCAN+rVV10": "none", "optB88-vdW": "none", "RPBE": "350 to 400 °C", "agreement": "The functionals disagree on whether there is one.", "rev-vdW-DF2, if every adsorbate crowds every other": "none", "rev-vdW-DF2, if the steps whose tops weren't found have no barrier": "none", "what the precursor's own deposition leaves of each window if its carbon can also become graphite with no barrier": {"RPBE": "none"}, "self-limited growth, without the window's other conditions": {"rev-vdW-DF2": "375 to 400 °C", "r²SCAN+rVV10": "none", "optB88-vdW": "375 to 400 °C", "RPBE": "300 to 400 °C"}}}